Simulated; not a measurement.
{"formula": "CsTeF6", "space_group": "R-3m", "property": "refractive index and optical absorption", "method": {"name": "r²SCAN by independent particles, moved to HSE06's gap, without excitons, local fields, phonons or spin–orbit coupling", "program": "dft", "known_error": "We have no test on magnets, and in our tests on 54 other crystals with direct gaps over 1.2 eV, it missed the refractive index measured below the gap by 3% on average."}, "notes": ["The onsets share the error of HSE06's gap. We have no test on such magnets, and in our tests on 44 magnetic insulators of 3d metals HSE06 missed the measured gap by 0.7 eV on average.", "The remaining notes are on the crystal's structure and ground state.", "r²SCAN can choose the wrong magnetic order, or give one to a crystal that really has none."], "caution": "Some of these results are doubtful; see the notes after them.", "structure": {"cell": {"a": 8.132, "c": 8.183}, "sites": [["Cs", "3a", 0, 0, 0], ["Te", "3b", 0, 0, 0.5], ["F", "18h", 0.1121, 0.8879, 0.6419]], "relaxed_in": "r²SCAN", "starting_structure": "a calculated one from the Alexandria database"}, "values": {"refractive_index_at_long_wavelengths": 1.55, "electronic_permittivity": 2.41, "refractive_index_at_589_nm": 1.45, "refractive_index_at_589_nm_by_polarisation": {"across c": 1.43, "along c": 1.49}, "birefringence_at_long_wavelengths": 0.007, "birefringence_at_589_nm": 0.057, "abbe_number": null, "onset_of_direct_absorption_at_1_per_μm_eV": 1.81, "onset_above_band_gap_eV": 0.2, "onset_of_direct_absorption_at_10_per_μm_eV": 1.81, "direct_absorption_at_589_nm_per_μm": 0, "efficiency_of_an_ideal_solar_cell_0.5_μm_thick_by_direct_absorption_percent": 3.0}, "ground_state": {"method": "r²SCAN", "program": "dft", "energy_above_hull_meV_per_atom": 70, "magnetic_order": "antiferromagnetic"}, "notes_on_the_results": {"notes": ["Every transition is moved up by 0.97 eV, which makes the least direct gap 1.81 eV, as in HSE06. The band gap in HSE06 is 1.61 eV, and without phonons nothing is absorbed between the two.", "The transition across r²SCAN's least direct gap is weak: its Kane energy 2|p|²/m is 0.02 eV, as a mean over polarisations (0.03 across c and 0.00 along c). No transition at that point up to 3.0 eV higher has a mean Kane energy of 1 eV.", "Up to 9 eV, the mean ε₂, smoothed by 0.1 eV, has peaks of 0.98 at 1.8 eV, 4.6 at 6.2 eV and 0.91 at 8.4 eV.", "The mean index rises by 0.6802 from 656 to 486 nm, for an Abbe number of 0.7, which doesn't count, since the crystal absorbs at or near those wavelengths.", "The mean indices, the absorption, its onsets and the efficiency are from n and k averaged over the three principal polarisations, whose permittivities are the eigenvalues of the complex tensor. The electronic permittivity is the mean of those eigenvalues in the static limit, and so needn't be the mean index squared.", "Sunlight (AM1.5G) offers 25.0 mA/cm² above the band gap of 1.61 eV, of which a film 500 nm thick on a mirror, with no reflection at its front, absorbs 2.6 by direct transitions. With only the radiative loss of a perfect absorber with that gap, a film's efficiency would be 3.0%. That is as uncertain as the absorption near the edge.", "The shift exceeds the gap that it corrects, so the strength of the absorption near the edge is uncertain. Where that absorption is strong, the index is uncertain too, even at long wavelengths. In a magnet one shift for all transitions is crude, and those within an ion's own shell, which colour many such crystals, are missing. If p, d or f levels of Te form a band edge, spin–orbit coupling mixes them, which can brighten a weak or forbidden transition, though not one that parity forbids.", "The remaining notes are on the crystal's structure and ground state.", "Each spin is spread over several atoms or lies between them. The spin density's absolute value adds up to 1.09 μB per formula unit, and the moments within atomic spheres, without their signs, to 0.83. The state that counts as parallel spins has a net moment of 1.00 μB per formula unit.", "Where a spin is spread over several atoms, as here, the gap in r²SCAN was typically about half of HSE06's in our tests.", "By the formula's charges, its Te has a partly filled s shell, so in the real crystal those ions may split into two valences, and have no moments. In our tests the lowest forms of BaBiO₃, SrBiO₃ and BiO₂ had two Bi sites and no moments."]}, "run_times": {"this_property": ["HSE06 single point with band energies (16 atoms, 3×3×3 k-mesh, bands at 4 k-points, spin-polarised): 42 s on 16 vCPUs (Intel Xeon).", "r²SCAN single point with independent-particle optics, 2 runs (16 atoms, 175 k-points, spin-polarised): 41 s (1 k-point for the optics, 23 empty bands) and 56 min (61 empty bands, k·p interpolation between the k-points) on 4 vCPUs (Intel Xeon).", "Together these used 3.9 vCPU-hours."]}}